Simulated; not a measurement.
{"layers_of": "CH3C", "formula": "C2H3", "series": "Only the coverage changes.", "face": "Ni(111)", "about": "Part of a network of reactions for the thermal atomic layer deposition of Ni on itself. The slab was cut from the crystal at rev-vdW-DF2's lattice (a = 3.497 Å), and is 6.1 Å thick, with its lowest 50% of atoms held. It's a magnet in rev-vdW-DF2, with up to 0.7 μB on an atom, and the learned potentials that proposed its structures take no spin. In rev-vdW-DF2's tests of this slab with Cl, CO and an adatom, a finer k-mesh than the energies' moved an energy of adsorption by up to 0.01 eV (0.8%), a wider cell (where the site was the same) by 0.007 eV (0.4%), and more held layers by 0.01 eV (0.6%), where the percentages are of those energies' mean size. r²SCAN+rVV10 makes the clean slab a stronger magnet than rev-vdW-DF2 does (0.81 μB an atom against 0.65), and can stand apart on it: counted from CH₄ and H₂, it puts a C atom 0.48 eV higher, against at most 0.13 on the pure metals without spin.", "method": "Plane-wave PAW DFT in our DFT code. rev-vdW-DF2 made the structures and vibrations, from starts that learned potentials proposed, and r²SCAN+rVV10, optB88-vdW and RPBE are single points on those structures. optB88-vdW is close kin to rev-vdW-DF2, so their agreement shows little. RPBE has no dispersion, so it binds large fragments too weakly, to the slab and to each other. A star marks what is adsorbed. Energies are electronic, with no zero-point energy unless they say so. PET-MAD ran with D3 dispersion. The slab is Ni64, with its lowest 32 atoms held, in a cell of 0.85 nm² by 22.5 Å, with a dipole correction. Its k-mesh is 2×2 shifted for structures and 3×3 shifted for energies, which are extrapolated from a Gaussian smearing of 0.2 eV. Each energy had a search for lower electronic states. rev-vdW-DF2's also tested for a magnet, and the other methods have spin only where it found one. Each layer is the lowest that was found with every copy whole and touching the slab, and with no atom of the slab over about 1.8 Å from its site. It has to repeat with the cell, so an order that doesn't fit is missed. Copies may not come within bonding distance, of about 1.25 single bonds, except by metal, Si or B atoms, or as bare P. Nothing here tests a layer against breaking up, or against a compound of the film.", "known_errors": ["Against 9 binding energies of H, O and small molecules on Ru, Rh and Ir, derived from measurements, the mean absolute error was 0.33 eV (29% of the mean size) in rev-vdW-DF2, 0.49 (43%) in r²SCAN+rVV10, 0.33 (29%) in optB88-vdW and 0.29 (25%) in RPBE. In rev-vdW-DF2, all of them were too strong. RPBE's error is mostly that of NH₃ and two alkanes, which it binds too weakly or not at all. In rev-vdW-DF2, 7 differences between them of over 0.2 eV (0.61 on average) were 25% off, and 100% had the right sign. So rev-vdW-DF2 missed our pass mark (0.2 eV and 25%, with differences under 50% off and 85% right in sign). Trends between faces are barely tested. No measured case had a halogen, a precursor or a large ligand, or was on Mo or a compound.", "Against the 7 densest layers seen in vacuum on Ru and Rh, the mean absolute error was 0.10 of a layer (17% of the mean size) in rev-vdW-DF2, 0.14 (23%) in r²SCAN+rVV10, 0.10 (17%) in optB88-vdW and 0.08 (14%) in RPBE. Ours end where one more molecule binds by under 30 kT, partly at assumed temperatures, and Cl's and Br's were 56% and 31% too dense in rev-vdW-DF2, though slow sticking may limit the measured ones. Against 2 measured falls of binding with coverage on Ru, the mean absolute error was 0.18 eV (41% of the mean size) in rev-vdW-DF2, 0.15 (34%) in r²SCAN+rVV10, 0.18 (40%) in optB88-vdW and 0.07 (16%) in RPBE. So rev-vdW-DF2 met our pass mark (20% in the layers, and 0.2 eV and 50% in the falls). No measured case was of a large ligand, or on Mo or a compound.", "For 42 random fragments and faces, a search twice as long from another seed differed by 0.010 eV a copy on average over 216 counts (4% of their mean change with coverage), and 0.24 at worst, where no atom of the slab had moved by over 0.8 Å. Where one had, it was 0.037 eV a copy on average over 69 counts (11% of their mean change with coverage), and 0.23 at worst.", "In 54 random cases with no spin in the narrower cells, VASP's r²SCAN+rVV10 gave the changes in a copy's mean energy with coverage within 0.011 eV of this program's on average (2.4% of their mean size), and 0.05 eV at worst."], "search": "At each count the learned potential PET-MAD began 48 to 96 relaxations, of ordered and random arrangements and of changes to the lowest. Another learned potential also ranked the lowest, with short anneals. DFT relaxed up to 4 of each count, and a lower one may exist.", "reaction": "2 CH4(g) → CH3C* + 2.5 H2(g)", "how_to_read": "A further copy's energy is the mean for those added since the row before. Structures have z from the clean slab's highest atom, and leave out H. Distances between copies leave out H. Only the last listed copy vibrates, with everything else still, and it needn't be a typical one.", "clean_face_in_rev-vdW-DF2": {"sides_Å": [[9.89, 0.0], [-4.95, 8.57]], "repeats_of_its_smallest_cell": 16, "work_function_eV": 5.33, "highest_atoms_Å": "Ni 1.24 0.71 -2.00; Ni 0.00 2.85 -2.00; Ni -1.23 5.00 -2.00; Ni -2.47 7.14 -2.00; Ni 3.71 0.71 -2.00; Ni 2.48 2.85 -2.00; Ni 1.24 4.99 -2.00; Ni 0.00 7.14 -2.00; Ni 6.18 0.71 -2.00; Ni 4.95 2.85 -2.00; Ni 3.71 4.99 -2.00; Ni 2.48 7.14 -2.00; Ni 8.66 0.71 -2.00; Ni 7.42 2.85 -2.00; Ni 6.18 4.99 -2.00; Ni 4.95 7.14 -2.00; Ni 0.00 0.00 0.00; Ni -1.23 2.14 0.00; Ni -2.47 4.28 0.00; Ni -3.71 6.42 0.00; Ni 2.47 0.00 0.00; Ni 1.24 2.14 0.00; Ni 0.00 4.28 0.00; Ni -1.23 6.42 0.00; Ni 4.95 0.00 0.00; Ni 3.71 2.14 0.00; Ni 2.47 4.28 0.00; Ni 1.24 6.42 0.00; Ni 7.42 0.00 0.00; Ni 6.18 2.14 0.00; Ni 4.95 4.28 0.00; Ni 3.71 6.42 0.00"}, "layers": [{"copies": 1, "per_nm²": 1.2, "each_further_copy_eV": {"rev-vdW-DF2": 1.25, "r²SCAN+rVV10": 1.57, "optB88-vdW": 1.27, "RPBE": 1.95, "range": "0.70 eV, 46% of their mean size (0.32 eV without RPBE)", "signs": "agree"}, "in_rev-vdW-DF2": {"copies_by_their_bonds": {"C to 3 Ni": 1}, "bonds_to_the_slab_Å": {"C–Ni": "1.85"}, "mean_bader_charge_e": -0.28, "work_function_eV": 4.8, "moment_of_the_cell_μB": {"clean": 41.45, "with_it": 39.66}, "largest_move_of_a_slab_atom_Å": 0.09, "the_last_copy's_wavenumbers_cm-1": "85 140 145 406 414 419 935 935 1107 1320 1389 1390 2913 2977 2978", "structure_Å": "C 0.01 1.42 1.26; C 0.01 1.42 2.74"}}, {"copies": 3, "per_nm²": 3.5, "each_further_copy_eV": {"rev-vdW-DF2": 1.26, "r²SCAN+rVV10": 1.52, "optB88-vdW": 1.27, "RPBE": 2.01, "range": "0.75 eV, 50% of their mean size (0.26 eV without RPBE)", "signs": "agree"}, "mean_of_all_copies_eV": {"rev-vdW-DF2": 1.25, "r²SCAN+rVV10": 1.54, "optB88-vdW": 1.27, "RPBE": 1.99}, "in_rev-vdW-DF2": {"copies_by_their_bonds": {"C to 3 Ni": 3}, "bonds_to_the_slab_Å": {"C–Ni": "1.84 to 1.85"}, "to_the_nearest_other_copy_Å": "4.28 to 4.29", "mean_bader_charge_e": -0.31, "work_function_eV": 4.09, "moment_of_the_cell_μB": {"clean": 41.45, "with_it": 35.91}, "largest_move_of_a_slab_atom_Å": 0.09, "the_last_copy's_wavenumbers_cm-1": "113 140 148 407 418 426 938 941 1107 1315 1393 1395 2902 2964 2969", "structure_Å": "C -1.23 3.56 1.26; C -1.22 3.56 2.75; C -1.22 7.85 1.26; C -1.22 7.84 2.74; C 2.50 5.69 1.26; C 2.50 5.69 2.75"}}, {"copies": 4, "per_nm²": 4.7, "each_further_copy_eV": {"rev-vdW-DF2": 1.24, "r²SCAN+rVV10": 1.51, "optB88-vdW": 1.24, "RPBE": 2.02, "range": "0.78 eV, 52% of their mean size (0.27 eV without RPBE)", "signs": "agree"}, "mean_of_all_copies_eV": {"rev-vdW-DF2": 1.25, "r²SCAN+rVV10": 1.53, "optB88-vdW": 1.26, "RPBE": 2.0}, "in_rev-vdW-DF2": {"copies_by_their_bonds": {"C to 3 Ni": 4}, "bonds_to_the_slab_Å": {"C–Ni": "1.85"}, "to_the_nearest_other_copy_Å": "4.94", "mean_bader_charge_e": -0.34, "work_function_eV": 3.86, "moment_of_the_cell_μB": {"clean": 41.45, "with_it": 33.99}, "largest_move_of_a_slab_atom_Å": 0.09, "the_last_copy's_wavenumbers_cm-1": "84 138 141 403 418 423 937 938 1100 1312 1390 1391 2901 2963 2964", "structure_Å": "C 1.25 4.99 1.24; C 1.25 4.99 2.73; C 3.72 0.71 1.24; C 3.72 0.70 2.73; C 8.67 0.71 1.24; C 8.67 0.70 2.73; C 6.19 4.99 1.24; C 6.20 4.99 2.73"}}, {"copies": 5, "per_nm²": 5.9, "each_further_copy_eV": {"rev-vdW-DF2": 1.43, "r²SCAN+rVV10": 1.56, "optB88-vdW": 1.45, "RPBE": 2.45, "range": "1.02 eV, 59% of their mean size (0.13 eV without RPBE)", "signs": "agree"}, "mean_of_all_copies_eV": {"rev-vdW-DF2": 1.29, "r²SCAN+rVV10": 1.53, "optB88-vdW": 1.3, "RPBE": 2.09}, "in_rev-vdW-DF2": {"copies_by_their_bonds": {"C to 3 Ni": 5}, "bonds_to_the_slab_Å": {"C–Ni": "1.83 to 1.87"}, "to_the_nearest_other_copy_Å": "3.07 to 3.79", "mean_bader_charge_e": -0.34, "work_function_eV": 3.64, "moment_of_the_cell_μB": {"clean": 41.45, "with_it": 32.27}, "largest_move_of_a_slab_atom_Å": 0.21, "the_last_copy's_wavenumbers_cm-1": "139 179 194 392 431 445 936 943 1112 1312 1396 1397 2904 2960 2982", "structure_Å": "C 3.71 4.99 1.23; C 3.71 4.98 2.72; C -3.70 7.86 1.26; C -3.71 7.90 2.75; C 0.03 5.73 1.25; C 0.03 5.78 2.74; C 7.55 2.87 1.27; C 7.70 2.89 2.76; C 4.87 1.36 1.29; C 4.74 1.27 2.77"}}, {"copies": 6, "per_nm²": 7.1, "each_further_copy_eV": {"rev-vdW-DF2": 1.59, "r²SCAN+rVV10": 1.71, "optB88-vdW": 1.61, "RPBE": 2.68, "range": "1.09 eV, 57% of their mean size (0.12 eV without RPBE)", "signs": "agree"}, "mean_of_all_copies_eV": {"rev-vdW-DF2": 1.34, "r²SCAN+rVV10": 1.56, "optB88-vdW": 1.35, "RPBE": 2.19}, "in_rev-vdW-DF2": {"copies_by_their_bonds": {"C to 3 Ni": 6}, "bonds_to_the_slab_Å": {"C–Ni": "1.82 to 1.88"}, "to_the_nearest_other_copy_Å": "3.02 to 3.52", "mean_bader_charge_e": -0.35, "work_function_eV": 3.5, "moment_of_the_cell_μB": {"clean": 41.45, "with_it": 31.34}, "largest_move_of_a_slab_atom_Å": 0.21, "the_last_copy's_wavenumbers_cm-1": "174 213 253 395 420 468 936 943 1109 1310 1398 1408 2910 2964 2988", "structure_Å": "C 2.57 2.96 1.27; C 2.65 3.11 2.75; C -0.07 1.45 1.32; C -0.22 1.51 2.80; C -1.14 5.08 1.27; C -1.02 5.23 2.75; C 1.23 7.88 1.25; C 1.24 7.93 2.74; C 4.96 7.00 1.26; C 4.97 6.82 2.74; C 6.18 3.44 1.29; C 6.16 3.21 2.76"}}, {"copies": 7, "per_nm²": 8.3, "each_further_copy_eV": {"rev-vdW-DF2": 1.8, "r²SCAN+rVV10": 1.91, "optB88-vdW": 1.82, "RPBE": 2.97, "range": "1.17 eV, 55% of their mean size (0.11 eV without RPBE)", "signs": "agree"}, "mean_of_all_copies_eV": {"rev-vdW-DF2": 1.4, "r²SCAN+rVV10": 1.61, "optB88-vdW": 1.42, "RPBE": 2.3}, "in_rev-vdW-DF2": {"copies_by_their_bonds": {"C to 3 Ni": 7}, "bonds_to_the_slab_Å": {"C–Ni": "1.81 to 1.89"}, "to_the_nearest_other_copy_Å": "2.87 to 3.02", "mean_bader_charge_e": -0.35, "work_function_eV": 3.38, "moment_of_the_cell_μB": {"clean": 41.45, "with_it": 30.51}, "largest_move_of_a_slab_atom_Å": 0.31, "the_last_copy's_wavenumbers_cm-1": "161 205 225 381 387 508 936 945 1099 1312 1398 1400 2920 2976 2982", "structure_Å": "C 1.31 8.03 1.32; C 1.52 8.23 2.78; C 3.59 0.76 1.26; C 3.41 0.81 2.73; C 6.16 3.51 1.28; C 6.10 3.41 2.76; C -1.16 5.11 1.27; C -1.10 5.31 2.74; C 5.09 7.10 1.32; C 5.26 7.02 2.79; C -0.03 1.54 1.27; C -0.11 1.73 2.75; C 2.55 5.43 1.33; C 2.57 5.06 2.77"}}, {"copies": 8, "per_nm²": 9.4, "each_further_copy_eV": {"rev-vdW-DF2": 2.68, "r²SCAN+rVV10": 2.79, "optB88-vdW": 2.76, "RPBE": 4.06, "range": "1.38 eV, 45% of their mean size (0.11 eV without RPBE)", "signs": "agree"}, "mean_of_all_copies_eV": {"rev-vdW-DF2": 1.56, "r²SCAN+rVV10": 1.76, "optB88-vdW": 1.59, "RPBE": 2.52}, "in_rev-vdW-DF2": {"copies_by_their_bonds": {"C to 3 Ni": 8}, "bonds_to_the_slab_Å": {"C–Ni": "1.83 to 1.86"}, "to_the_nearest_other_copy_Å": "2.92", "mean_bader_charge_e": -0.35, "work_function_eV": 3.2, "moment_of_the_cell_μB": {"clean": 41.45, "with_it": 30.01}, "largest_move_of_a_slab_atom_Å": 0.14, "the_last_copy's_wavenumbers_cm-1": "256 287 400 401 438 453 921 929 1127 1305 1406 1413 2958 3013 3031", "structure_Å": "C -3.75 7.87 1.29; C -3.81 7.91 2.77; C 7.38 1.45 1.29; C 7.32 1.48 2.77; C 3.67 3.59 1.29; C 3.61 3.62 2.77; C -0.04 5.73 1.29; C -0.10 5.77 2.77; C 3.78 0.67 1.28; C 3.86 0.63 2.76; C 0.07 2.81 1.28; C 0.14 2.77 2.76; C 6.25 4.96 1.28; C 6.33 4.91 2.76; C 2.54 7.10 1.28; C 2.62 7.05 2.76"}}, {"copies": 9, "per_nm²": 10.6, "each_further_copy_eV": {"rev-vdW-DF2": 4.23, "r²SCAN+rVV10": 4.31, "optB88-vdW": 4.29, "RPBE": 5.75, "range": "1.52 eV, 33% of their mean size (0.08 eV without RPBE)", "signs": "agree"}, "mean_of_all_copies_eV": {"rev-vdW-DF2": 1.86, "r²SCAN+rVV10": 2.04, "optB88-vdW": 1.89, "RPBE": 2.88}, "in_rev-vdW-DF2": {"copies_by_their_bonds": {"C to 3 Ni": 9}, "bonds_to_the_slab_Å": {"C–Ni": "1.80 to 1.93"}, "to_the_nearest_other_copy_Å": "2.67 to 2.85", "mean_bader_charge_e": -0.35, "work_function_eV": 3.1, "moment_of_the_cell_μB": {"clean": 41.45, "with_it": 29.69}, "largest_move_of_a_slab_atom_Å": 0.44, "the_last_copy's_wavenumbers_cm-1": "280 307 338 384 427 537 942 953 1113 1311 1406 1424 2967 3019 3062", "structure_Å": "C 1.36 3.88 1.36; C 1.54 4.21 2.80; C 3.64 7.71 1.44; C 3.47 7.61 2.91; C 7.21 2.66 1.27; C 6.93 2.37 2.70; C 3.70 0.95 1.23; C 3.67 1.28 2.68; C -3.47 7.67 1.33; C -3.29 7.44 2.78; C -1.34 5.08 1.34; C -1.50 4.99 2.82; C 0.97 7.72 1.29; C 0.61 7.53 2.72; C 0.02 1.55 1.46; C 0.13 1.68 2.93; C 4.01 4.88 1.21; C 4.46 4.65 2.61"}}, {"copies": 10, "per_nm²": 11.8, "each_further_copy_eV": {"rev-vdW-DF2": 5.97, "r²SCAN+rVV10": 6.08, "optB88-vdW": 6.14, "RPBE": 7.44, "range": "1.47 eV, 23% of their mean size (0.17 eV without RPBE)", "signs": "agree"}, "mean_of_all_copies_eV": {"rev-vdW-DF2": 2.27, "r²SCAN+rVV10": 2.45, "optB88-vdW": 2.31, "RPBE": 3.33}, "in_rev-vdW-DF2": {"copies_by_their_bonds": {"C to 3 Ni": 10}, "bonds_to_the_slab_Å": {"C–Ni": "1.81 to 1.89"}, "to_the_nearest_other_copy_Å": "2.61 to 2.69", "mean_bader_charge_e": -0.34, "work_function_eV": 2.9, "moment_of_the_cell_μB": {"clean": 41.45, "with_it": 29.88}, "largest_move_of_a_slab_atom_Å": 0.4, "the_last_copy's_wavenumbers_cm-1": "277 308 357 376 430 498 911 922 1134 1297 1400 1418 2979 3023 3136", "structure_Å": "C 8.93 0.74 1.29; C 9.24 0.74 2.74; C 4.76 2.98 1.34; C 4.61 3.09 2.80; C 6.09 0.65 1.48; C 6.01 0.61 2.96; C -0.07 5.82 1.28; C -0.14 5.96 2.75; C 1.19 3.54 1.36; C 1.17 3.52 2.84; C 4.98 5.71 1.26; C 5.01 5.74 2.73; C -2.50 7.11 1.24; C -2.57 7.08 2.71; C 2.54 1.30 1.28; C 2.63 1.17 2.75; C 2.49 6.90 1.34; C 2.51 6.72 2.80; C 7.59 3.07 1.29; C 7.74 3.34 2.74"}}, {"copies": 11, "per_nm²": 13.0, "each_further_copy_eV": {"rev-vdW-DF2": 8.42, "r²SCAN+rVV10": 8.77, "optB88-vdW": 8.65, "RPBE": 10.07, "range": "1.65 eV, 18% of their mean size (0.35 eV without RPBE)", "signs": "agree"}, "mean_of_all_copies_eV": {"rev-vdW-DF2": 2.83, "r²SCAN+rVV10": 3.02, "optB88-vdW": 2.89, "RPBE": 3.95}, "in_rev-vdW-DF2": {"copies_by_their_bonds": {"C to 3 Ni": 11}, "bonds_to_the_slab_Å": {"C–Ni": "1.80 to 1.94"}, "to_the_nearest_other_copy_Å": "2.43 to 2.65", "mean_bader_charge_e": -0.33, "work_function_eV": 2.88, "moment_of_the_cell_μB": {"clean": 41.45, "with_it": 29.57}, "largest_move_of_a_slab_atom_Å": 0.52, "the_last_copy's_wavenumbers_cm-1": "348 437 466 504 582 805 928 967 1097 1331 1483 1535 3028 3096 3228", "structure_Å": "C 3.83 7.64 1.36; C 3.59 7.41 2.81; C 4.00 5.03 1.20; C 4.64 5.15 2.51; C -2.63 5.87 1.31; C -2.75 6.24 2.76; C 0.29 1.27 1.48; C 0.42 1.07 2.96; C 3.63 -0.53 1.05; C 3.23 0.10 2.30; C 5.08 2.66 1.27; C 5.15 2.63 2.74; C 7.43 1.44 1.54; C 7.47 1.46 3.03; C 1.19 5.10 1.44; C 1.19 5.13 2.92; C -1.17 3.73 1.46; C -1.29 3.97 2.91; C 1.09 7.79 1.32; C 0.69 7.79 2.74; C 2.54 2.75 1.39; C 2.46 2.80 2.87"}}], "denser_layers": "The search stopped once further copies bound over 3.5 eV more weakly than a lone one on PET-MAD. Beyond 9 in the cell further copies bind over 3.5 eV more weakly than a lone one in rev-vdW-DF2, so those rows are forced packings. A real layer may saturate well before that.", "whether_the_methods_agree_on_further_copies": {"margin_eV": 0.05, "on_each_member's_sign": {"agree": 10, "disagree": 0}, "on_each_pair's_order": {"agree": 40, "disagree": 2, "too_close_to_tell": 3}}, "doubts": ["Some of these results are doubtful; see the notes after them."], "notes_on_the_results": {"doubts": ["The layer of 4 changes the cell's moment by -7.5 μB in rev-vdW-DF2, but by -9.7 in r²SCAN+rVV10, so their magnetic states may differ."]}, "run_times": ["a search for a fragment's layers with the learned potential PET-MAD (119 atoms): 3,827 s on 16 vCPUs (Intel Xeon).", "anneals by molecular dynamics, and relaxations with a learned potential, and not DFT, 10 runs (69 to 119 atoms): 88 to 140 s each on one shared H100.", "relaxations with a learned potential, and not DFT, 10 runs (69 to 119 atoms): 1 to 2 s each on one shared H100.", "rev-vdW-DF2 relaxation of a slab in our DFT code, 40 runs (64 to 119 atoms): 78 to 652 s each on 16 vCPUs (AMD EPYC, Intel Xeon).", "rev-vdW-DF2 single point on a slab in our DFT code, with a search for lower electronic states, 8 runs (64 to 99 atoms): 135 to 312 s each on 16 vCPUs (AMD EPYC, Intel Xeon).", "r²SCAN+rVV10 single point on a slab in our DFT code, with a search for lower electronic states, 7 runs (64 to 99 atoms): 430 to 605 s each on 16 vCPUs (AMD EPYC, Intel Xeon).", "optB88-vdW single point on a slab in our DFT code, with a search for lower electronic states, 7 runs (64 to 99 atoms): 133 to 450 s each on 16 vCPUs (AMD EPYC, Intel Xeon).", "RPBE single point on a slab in our DFT code, with a search for lower electronic states, 7 runs (64 to 99 atoms): 122 to 316 s each on 16 vCPUs (AMD EPYC, Intel Xeon).", "rev-vdW-DF2 force constants of an adsorbate by finite differences in our DFT code, 10 runs (69 to 119 atoms): 587 to 2,500 s each on 16 vCPUs (AMD EPYC, Intel Xeon).", "rev-vdW-DF2 single point on a slab in our DFT code, with a search for lower electronic states, 4 runs (104 to 119 atoms): 204 to 367 s each on 32 vCPUs (Intel Xeon).", "r²SCAN+rVV10 single point on a slab in our DFT code, with a search for lower electronic states, 4 runs (104 to 119 atoms): 541 to 1,275 s each on 32 vCPUs (Intel Xeon).", "optB88-vdW single point on a slab in our DFT code, with a search for lower electronic states, 4 runs (104 to 119 atoms): 220 to 385 s each on 32 vCPUs (Intel Xeon).", "RPBE single point on a slab in our DFT code, with a search for lower electronic states, 4 runs (104 to 119 atoms): 184 to 271 s each on 32 vCPUs (Intel Xeon)."]}